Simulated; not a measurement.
{"formula": "Ba6Mg7H26", "space_group": "Immm", "property": "dielectric response", "method": {"name": "r²SCAN perturbation theory, at 0 K", "program": "dft", "known_error": "In our tests against measurements, in r²SCAN, electronic permittivities of main-group and closed-shell compounds were typically 4% too high (65 crystals), and static ones under 20 were 4% off (85, mostly measured at room temperature)."}, "notes": ["The indices and the reflectance, at normal incidence, hold well below the gap and above the vibrations, and the polarisability is by Clausius and Mossotti's relation. A single permittivity is a mean over directions, and the single index and the reflectance follow from the mean electronic permittivity. The principal indices are listed lowest first, and the birefringence is their spread.", "Tensors have x along a and y in the plane of a and b, and a Born tensor is that of the atom at its site's listed position, with a row for each direction of the field. An element's sites are numbered in the structure's order.", "The listed frequencies are harmonic, at Γ and transverse, with each degenerate set given once. Stability away from Γ wasn't calculated.", "The remaining notes are on the crystal's structure and ground state.", "The gap in r²SCAN is typically 20 to 30% too narrow, by our tests."], "structure": {"cell": {"a": 5.779, "b": 11.901, "c": 14.907}, "sites": [["Ba", "4i", 0, 0, 0.144], ["Ba", "8l", 0, 0.2407, 0.3525], ["Mg", "2b", 0, 0.5, 0.5], ["Mg", "4f", 0.2546, 0.5, 0], ["Mg", "4g", 0, 0.2415, 0], ["Mg", "4j", 0.5, 0, 0.2813], ["H", "4i", 0, 0, 0.4108], ["H", "4j", 0.5, 0, 0.129], ["H", "4j", 0.5, 0, 0.4132], ["H", "8l", 0, 0.2244, 0.127], ["H", "8n", 0.2497, 0.1147, 0], ["H", "8n", 0.2645, 0.3378, 0], ["H", "16o", 0.2311, 0.3878, 0.2455]], "relaxed_in": "r²SCAN", "starting_structure": "a calculated one from the Materials Project"}, "values": {"static_permittivity": 13.8, "electronic_permittivity": 4.11, "ionic_permittivity": 9.72, "refractive_index": 2.03, "principal_refractive_indices": [2.016, 2.025, 2.039], "birefringence": 0.023, "reflectance_below_the_gap": 0.115, "electronic_polarisability_Å3_per_formula_unit": 62.3, "static_permittivity_tensor": [[14.7, 0, 0], [0, 14.0, 0], [0, 0, 12.8]], "electronic_permittivity_tensor": [[4.16, 0, 0], [0, 4.1, 0], [0, 0, 4.07]], "born_charges_e": [{"site": "Ba1", "mean": 2.17, "tensor": [[2.34, 0, 0], [0, 2.11, 0], [0, 0, 2.07]]}, {"site": "Ba2", "mean": 2.44, "tensor": [[2.43, 0, 0], [0, 2.44, 0.03], [0, 0, 2.46]]}, {"site": "Mg1", "mean": 1.71, "tensor": [[1.89, 0, 0], [0, 1.56, 0], [0, 0, 1.67]]}, {"site": "Mg2", "mean": 1.79, "tensor": [[1.89, 0, 0], [0, 1.92, 0], [0, 0, 1.56]]}, {"site": "Mg3", "mean": 1.76, "tensor": [[1.82, 0, 0], [0, 1.82, 0], [0, 0, 1.64]]}, {"site": "Mg4", "mean": 1.9, "tensor": [[1.83, 0, 0], [0, 1.8, 0], [0, 0, 2.06]]}, {"site": "H1", "mean": -1.0, "tensor": [[-0.96, 0, 0], [0, -1.07, 0], [0, 0, -0.95]]}, {"site": "H2", "mean": -1.06, "tensor": [[-1.12, 0, 0], [0, -0.95, 0], [0, 0, -1.1]]}, {"site": "H3", "mean": -0.98, "tensor": [[-0.98, 0, 0], [0, -0.77, 0], [0, 0, -1.21]]}, {"site": "H4", "mean": -1.04, "tensor": [[-1.15, 0, 0], [0, -0.97, 0], [0, 0, -1.01]]}, {"site": "H5", "mean": -1.07, "tensor": [[-1.13, 0.07, 0], [0.07, -1.07, 0], [0, 0, -1.01]]}, {"site": "H6", "mean": -0.99, "tensor": [[-0.95, -0.04, 0], [-0.05, -1.12, 0], [0, 0, -0.9]]}, {"site": "H7", "mean": -1.03, "tensor": [[-1.05, 0.04, 0.01], [0.03, -1.05, -0.08], [0.06, -0.09, -1.0]]}], "infrared_active_frequencies_cm-1": [73, 76, 84, 90, 97, 127, 145, 157, 188, 189, 207, 214, 237, 238, 252, 260, 264, 519, 522, 566, 587, 600, 615, 650, 666, 690, 737, 762, 784, 787, 811, 854, 876, 912, 953, 966, 972, 974, 1050, 1087, 1108, 1120, 1143, 1152, 1171, 1172, 1195, 1308, 1335, 1366], "permittivity_that_each_adds": [0.03, 0.02, 0.19, 0.21, 0.65, 0.24, 0.22, 0.02, 0.78, 0.63, 0.09, 0.12, 0.04, 0.03, 0.02, 0.02, 0.08, 1.53, 0.06, 1.15, 0.82, 0.26, 0.54, 0.05, 0.13, 0.9, 0.02, 0.24, 0.09, 0.11, 0.08, 0.0, 0.0, 0.01, 0.03, 0.0, 0.01, 0.05, 0.02, 0.02, 0.03, 0.01, 0.01, 0.06, 0.02, 0.05, 0.03, 0.0, 0.01, 0.01], "other_optical_frequencies_cm-1": [37, 68, 70, 70, 80, 85, 88, 96, 107, 109, 182, 189, 189, 206, 224, 224, 239, 251, 388, 394, 414, 437, 464, 505, 577, 596, 626, 642, 659, 663, 698, 713, 714, 721, 748, 762, 764, 773, 773, 808, 813, 824, 826, 827, 852, 932, 948, 954, 985, 995, 1005, 1024, 1053, 1094, 1100, 1120, 1160, 1169, 1192, 1244, 1296, 1325, 1355, 1406], "highest_polar_longitudinal_frequency_cm-1": 1380}, "ground_state": {"method": "r²SCAN", "program": "dft", "energy_above_hull_meV_per_atom": 0, "magnetic_order": "none"}, "notes_on_the_results": {"notes": ["Of the 9.72 that the ions add to the mean permittivity, 1.53 comes from the vibration at 519 cm⁻¹ (kinetic energy 90% H and 10% Mg), 1.15 from that at 566 cm⁻¹ (92% H) and 0.90 from that at 690 cm⁻¹ (96% H). The lowest vibration that adds 0.1 or more is at 84 cm⁻¹ (95% Ba), and adds 0.19. The polar vibrations' mean frequency, weighted by what each adds and taken over inverse squares, is 214 cm⁻¹.", "The lowest optical vibration's kinetic energy is 84% Ba and 12% Mg, and the highest one's 100% H.", "The structure's symmetry forbids piezoelectricity."]}, "run_times": {"this_property": ["r²SCAN DFPT Γ-point phonons, permittivity and Born charges with their ground state (39 atoms, 24 k-points, further k-points of its own for the field's response): 98 s on 16 vCPUs (Intel Xeon)."]}}